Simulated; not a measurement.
{"formula": "IrPd2Pt9", "space_group": "P4/mmm", "property": "relaxed structure and formation energy", "method": {"name": "r²SCAN", "program": "dft", "known_error": "On alloys and other crystals with few anions or none in our tests, it missed measured formation enthalpies by 0.05 eV per atom and volumes by 1.5% on average. Its competing phases and elements may have used any of our builds. Put on one zero, their energies agreed within 0.13 meV per atom in nine of ten, but about one magnetic run in fifty ended in another state."}, "notes": ["A learned potential took the relaxation's first steps, and DFT finished it. No distortion of lower symmetry was looked for, except any that an order of spins or orbitals brings, so the crystal may be unstable against one.", "The values with spin–orbit coupling rest on a further run, with no atom moved. All the others leave it out.", "The hull is built from a list of measured and predicted phases of these elements, in the same method. Most of those were relaxed by a learned potential and then loosely by DFT, which in a few left the potential's cell as it was.", "In our tests the cohesive energies of 22 transition metals missed by 0.4 eV per atom on average, and a compound carries its elements' errors in proportion.", "The states at the Fermi level are averaged over about 0.1 eV.", "A label such as Pt1 counts that element's sites, in the structure's order.", "The formation energy is relative to fcc Ir, fcc Pd (ferromagnetic in r²SCAN, unlike the real metal; the moments lower that metal by about 10 meV per Pd atom) and fcc Pt.", "Our list of phases has no other structure of this formula, so none was compared."], "caution": "Some of these results are doubtful; see the notes after them.", "values": {"formation_energy_eV_per_atom": 0.008, "energy_above_hull_meV_per_atom": 28, "cohesive_energy_eV_per_atom": 5.53, "band_gap_eV": 0.0, "states_at_fermi_level_per_eV_per_atom": 1.75, "unenhanced_sommerfeld_coefficient_mJ_per_K2_per_mol_of_atoms": 4.13, "density_g_per_cm3": 19.79, "volume_Å3_per_atom": 15.11, "magnetic_order": "none", "formation_energy_with_spin_orbit_eV_per_atom": 0.001, "band_gap_with_spin_orbit_eV": 0.0, "states_at_fermi_level_with_spin_orbit_per_eV_per_atom": 1.6, "dimensions_of_bonding": 3, "is_polar": false, "nearest_neighbours_Å": {"Ir–Pt": 2.75, "Pt–Pt": 2.75, "Pd–Pt": 2.77}, "neighbours": {"Ir": "12 Pt (8 at 2.75 and 4 at 2.78 Å) [cuboctahedron]", "Pd": "12 Pt (4 at 2.77, 4 at 2.78 and 4 at 2.80 Å) [cuboctahedron]", "Pt1": "8 Pt at 2.75 Å and 4 Ir at 2.78 Å [cuboctahedron]", "Pt2": "8 Pt (4 at 2.77 and 4 at 2.78 Å) and 4 Pd at 2.80 Å [cuboctahedron]", "Pt3": "8 Pt (4 at 2.77 and 4 at 2.80 Å) and 4 Pd at 2.78 Å [cuboctahedron]", "Pt4": "2 Ir at 2.75 Å, 8 Pt (2 at 2.75, 4 at 2.78 and 2 at 2.80 Å) and 2 Pd at 2.77 Å [cuboctahedron]"}, "shortest_distances_of_other_pairs_Å": {"Ir–Pd": 3.88, "Ir–Ir": 3.93, "Pd–Pd": 3.93}, "lowest_mixture_of_other_formulas": [{"formula": "PdPt3", "space_group": "Cmmm", "share_of_atoms": 0.667, "formation_energy_eV_per_atom": -0.03, "structure_is_from": "Alexandria"}, {"formula": "Pt", "share_of_atoms": 0.25}, {"formula": "Ir", "share_of_atoms": 0.083}], "energy_above_that_mixture_meV_per_atom": 28}, "structure": {"cell": {"a": 3.927, "c": 11.758}, "sites": [["Ir", "1a", 0, 0, 0], ["Pd", "2g", 0, 0, 0.3302], ["Pt", "1c", 0.5, 0.5, 0], ["Pt", "2e", 0, 0.5, 0.5], ["Pt", "2h", 0.5, 0.5, 0.3341], ["Pt", "4i", 0, 0.5, 0.1641]], "relaxed_in": "r²SCAN", "before_relaxation": {"source": "a calculated one from the Alexandria database", "space_group": "P4/mmm", "cell": {"a": 3.96, "c": 11.857}, "sites": [["Ir", "1a", 0, 0, 0], ["Pd", "2g", 0, 0, 0.33], ["Pt", "1c", 0.5, 0.5, 0], ["Pt", "2e", 0, 0.5, 0.5], ["Pt", "2h", 0.5, 0.5, 0.3343], ["Pt", "4i", 0, 0.5, 0.164]]}}, "notes_on_the_results": {"notes": ["No lower state came from starting with parallel or opposed spins. The first, coarse run had moments, which died in the relaxation.", "Spin–orbit coupling's change in the states at the Fermi level is so large that it may come from a sharp peak in the density of states, and is then unreliable."]}, "run_times": {"relaxation_and_ground_state": ["The learned potential PET-MAD, first guess at the structure, which DFT may not use (12 atoms): 15 s on 4 vCPUs (AMD EPYC).", "r²SCAN single point, 17 runs (12 atoms): from 9 s (50 k-points, spin-polarised) to 67 s (243 k-points, spin-polarised, light settings) on 4 vCPUs, summing to 7.3 min.", "r²SCAN single point, 4 runs (spin-polarised, light settings): from 12 s (24 atoms, 100 k-points) to 21 s (24 atoms, 128 k-points) on 16 vCPUs (AMD EPYC), summing to 66 s.", "r²SCAN relaxation, 2 runs (12 atoms, 196 k-points, spin-polarised): 19 s (6 steps) and 23 s (5 steps) on 16 vCPUs (AMD EPYC).", "r²SCAN single point with band energies (12 atoms, 256 k-points, bands at 126 k-points): 13 s on 16 vCPUs (AMD EPYC).", "r²SCAN single point with density of states (12 atoms, 128 k-points, 1,024-point k-mesh for the density of states): 10 s on 16 vCPUs (AMD EPYC).", "r²SCAN+SOC single point with density of states (12 atoms, 128 k-points, 1,024-point k-mesh for the density of states): 30 s on 16 vCPUs (AMD EPYC).", "Together these used 73 vCPU-minutes."]}}